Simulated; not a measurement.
{"formula": "CoWO3F2", "space_group": "Cmcm", "property": "relaxed structure and formation energy", "method": {"name": "r²SCAN+U (U = 2.3 eV on Co and 3 eV on W)", "program": "dft", "known_error": "On oxides and halides with a U in our tests, it missed measured formation enthalpies by 0.03 eV per atom and volumes by 1% on average. Its competing phases and elements may have used any of our builds. Put on one zero, their energies agreed within 0.13 meV per atom in nine of ten, but about one magnetic run in fifty ended in another state."}, "notes": ["The values with spin–orbit coupling rest on a further run, with no atom moved and the spins started along c. All the others leave it out.", "The hull is built from a list of measured and predicted phases of these elements, in the same method. Most of those were relaxed by a learned potential and then loosely by DFT, which in a few left the potential's cell as it was.", "The energies of the metals with a U, and of O₂, F₂ and Cl₂, each have a shift that is fitted to measured formation enthalpies.", "In our tests on fluorides of Cr and Co, the method favoured the metal's higher valence by about 0.2 eV per metal atom, which bears on the energy above the hull.", "A label such as O1 counts that element's sites, in the structure's order.", "The formation energy is relative to Co's fitted energy, W's fitted energy, O₂'s fitted energy and F₂'s fitted energy.", "Our list of phases has no other structure of this formula, so none was compared.", "Its gap is called direct or indirect in the zone of the magnetic cell, which is twice as large as the crystal's primitive cell and folds its bands.", "The formation energy isn't corrected for spin–orbit coupling.", "In our tests on oxides, the gap in r²SCAN with a U missed measured ones by 0.5 eV on average, and was about as often too wide as too narrow.", "r²SCAN+U can choose the wrong magnetic order, or give one to a crystal that really has none."], "caution": "Some of these results are doubtful; see the notes after them.", "values": {"formation_energy_eV_per_atom": -2.253, "energy_above_hull_meV_per_atom": 17, "band_gap_eV": 3.26, "gap_is_direct": true, "least_direct_gap_eV": 3.26, "density_g_per_cm3": 6.15, "volume_Å3_per_atom": 12.68, "magnetic_order": "antiferromagnetic", "kind_of_order_is_decided_in_this_method": true, "net_moment_μB_per_formula_unit": 0.0, "band_gap_with_spin_orbit_eV": 3.23, "dimensions_of_bonding": 3, "is_polar": false, "nearest_neighbours_Å": {"W–O": 1.75, "Co–O": 1.95, "W–F": 2.14}, "neighbours": {"Co": "2 O at 1.95 Å (180° apart) and 4 F at 2.20 Å [CoO₂F₄ octahedron, uneven bonds, angles 69 to 111°]", "W": "4 O (2 at 1.75 and 2 at 1.88 Å) and 2 F at 2.14 Å [WO₄F₂ octahedron, uneven bonds, angles 78 to 101°]", "O1": "2 W at 1.88 Å (149° apart)", "O2": "1 W at 1.75 Å and 1 Co at 1.95 Å (W–O–Co 163°)", "F": "1 W at 2.14 Å and 2 Co at 2.20 Å"}, "shortest_distances_of_other_pairs_Å": {"Co–Co": 3.62, "W–W": 3.62, "Co–W": 3.66}, "lowest_mixture_of_other_formulas": [{"formula": "WO3", "space_group": "Pbcn", "share_of_atoms": 0.571, "formation_energy_eV_per_atom": -2.2, "structure_is_from": "the Materials Project"}, {"formula": "CoF2", "space_group": "P4_2/mnm", "share_of_atoms": 0.429, "formation_energy_eV_per_atom": -2.363, "structure_is_from": "the Materials Project"}], "energy_above_that_mixture_meV_per_atom": 17}, "structure": {"cell": {"a": 3.625, "b": 10.15, "c": 9.647}, "sites": [["Co", "4a", 0, 0, 0], ["W", "4c", 0, 0.2707, 0.25], ["O", "4c", 0, 0.8199, 0.25], ["O", "8f", 0, 0.1605, 0.1105], ["F", "8f", 0, 0.4319, 0.1072]], "relaxed_in": "r²SCAN+U (U = 2.3 eV on Co and 3 eV on W)", "before_relaxation": {"source": "a calculated one from the Open Quantum Materials Database", "space_group": "P2_1/m", "cell": {"a": 3.635, "b": 9.476, "c": 5.265, "beta": 108.26}, "sites": [["Co", "2a", 0, 0, 0], ["W", "2e", 0.2699, 0.25, 0.5493], ["O", "2e", 0.8173, 0.25, 0.6507], ["O", "4f", 0.1637, 0.1058, 0.3263], ["F", "4f", 0.4282, 0.1091, 0.8793]]}}, "notes_on_the_results": {"notes": ["DFT reaches this structure both by itself and after a learned potential has taken the relaxation's first steps. No distortion of lower symmetry was looked for, except any that an order of spins or orbitals brings, so the crystal may be unstable against one.", "The crystal's relaxation began in space group P2_1/m with 14 atoms in the primitive cell, and ended within 0.03 Å of the higher symmetry of space group Cmcm.", "Through its 2 O and 4 F, Co shares edges with 2 Co, and corners with 6 W. Through its 4 O and 2 F, W shares corners with 6 Co and 2 W (W–O–W 149°).", "Occupations of the d shells' natural orbitals, out of 1 for each spin, with U = 2.3 eV on Co and 3 eV on W: Co, majority 1.00 × 3, 0.99, 0.98 and minority 0.99, 0.98, 0.11, 0.06, 0.04; W, 0.38, 0.37, 0.36, 0.34, 0.33 in both spins.", "The electrons with a U may settle in several states, and this is the lowest that a search found in this cell."]}, "run_times": {"relaxation_and_ground_state": ["The learned potential PET-OMat, first guess at the structure, which DFT may not use (14 atoms): 10 s on 4 vCPUs (AMD EPYC).", "r²SCAN+U single point, 16 runs: from 8 s (14 atoms, 81 k-points, light settings) to 98 s (28 atoms, 40 k-points, spin-polarised, light settings) on 4 vCPUs (AMD EPYC), summing to 9.8 min.", "r²SCAN+U single point, 6 runs (spin-polarised): from 19 s (28 atoms, 48 k-points, light settings) to 56 s (28 atoms, 120 k-points) on 16 vCPUs (AMD EPYC), summing to 3.1 min.", "r²SCAN+U search for the lowest filling of the orbitals, 3 runs (spin-polarised, light settings): from 64 s (28 atoms, 8 k-points) to 4.8 min (14 atoms, 16 k-points) on 4 vCPUs (AMD EPYC), summing to 9.2 min.", "r²SCAN+U relaxation, 3 runs (spin-polarised): from 13 s (14 atoms, 40 k-points, 6 steps) to 38 s (28 atoms, 36 k-points, 6 steps) on 16 vCPUs (AMD EPYC), summing to 83 s.", "r²SCAN+U single point with band energies, 4 runs (28 atoms, spin-polarised): from 14 s (20 k-points, bands at 12 k-points) to 71 s (120 k-points, bands at 76 k-points) on 16 vCPUs (AMD EPYC), summing to 2.7 min.", "r²SCAN+U+SOC single point with band energies (28 atoms, 20 k-points, bands at 12 k-points): 55 s on 16 vCPUs (AMD EPYC).", "Together these used 3.4 vCPU-hours."]}}